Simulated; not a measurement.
{"material": "TiAl(101) on Ti-ended Ti₅Si₃(10−11) (Mn₅Si₃ structure)", "family": "metal films on silicides and a germanide", "design": {"metal": "TiAl(101)", "substrate": "Ti5Si3(10-11):Ti"}, "interface": "TiAl(101) on Ti-ended Ti₅Si₃(10−11) (Mn₅Si₃ structure)", "metal_structure": "L1₀", "model": "A clean film on a clean face, at 0 K. It is strained to a common cell with at least six of its atoms to a layer, and never to a smaller one or a multiple of that, even where the two lattices match, so it usually meets the face at many different sites. The work of adhesion is the work to part them, or twice the metal's surface energy if that is less. The contact angle follows from it by the Young–Dupré equation.", "method": "r²SCAN+rVV10 with PAW at 450 eV, in the DFT code. The learned potential PET-MAD searched for the face's reconstruction and the film's placing, and DFT relaxed the lowest that it found, with the ceramic's lower half held and the film's outer layers rigid. There is no dipole correction. Each material's crystal and surface energy, and an insulator's band edges, were calculated once beforehand, and aren't among this design's timed runs.", "check_against_measurements": {"summary": "No measurement of wetting was found for these crystals, so the values are unchecked. On insulating oxides and halides, the same method's changes were 0.73 J/m² off, against 0.84 for predicting none.", "properties": {}}, "warnings": ["This face's ending names its highest atoms, or an ionic crystal's highest cation, which needn't make up its whole outer plane.", "The film is perfectly ordered, and none of its elements is let gather at a face. Its contact angle is only formal.", "To fit the cell, the film is strained by over 7% in one direction, far more than a thick film would hold. The work to part is that strained film's, while the metal's surface energy, which sets the contact angle and caps the work of adhesion, is the unstrained one."], "work_of_adhesion_J_per_m2": 3.35, "work_to_part_J_per_m2": 3.35, "work_to_part_before_sides_relax_J_per_m2": 3.95, "work_to_part_by_PET_MAD_J_per_m2": 2.95, "contact_angle_degrees": 51, "metal_surface_energy_J_per_m2": 2.05, "ceramic_surface_energy_mean_of_both_faces_J_per_m2": 2.6, "first_layer_above_highest_ceramic_atom_angstrom": 1.91, "first_layer_to_nearest_ceramic_atom": {"Al–Ti": {"least_angstrom": 2.55, "mean_angstrom": 2.73}, "Al–Si": {"least_angstrom": 2.55, "mean_angstrom": 3.18}, "Ti–Ti": {"least_angstrom": 2.46, "mean_angstrom": 2.76}, "Ti–Si": {"least_angstrom": 2.56, "mean_angstrom": 3.13}}, "in_the_top_angstrom_of_a_cell_of_the_bare_face": "5 Ti and 2 Si", "area_angstrom2": 122.1, "film_principal_strains": [0.0677, -0.0823], "angle_as_laid_between_film_shortest_in_plane_bond_and_face_shortest_repeat_degrees": 81.4, "k_mesh": [3, 2, 1], "crystals": ["Ti₅Si₃ is indexed in P63/mcm, with a = 7.432 Å, c = 5.100 Å, as DFT relaxed it. It started from the Crystallography Open Database's entry 1541130, which PET-MAD relaxed first.", "TiAl is indexed in P4/mmm, with a = 2.806 Å, c = 4.057 Å, as DFT relaxed it. It started from the Materials Project's entry mp-1953, which PET-MAD relaxed first."], "structure_relaxed_by_PET_MAD": {"cell_angstrom": [[5.95, 6.771, 0.0], [-12.077, 6.771, 0.0], [0.0, 0.0, 30.94]], "elements": ["Ti", "Ti", "Ti", "Ti", "Si", "Si", "Ti", "Ti", "Ti", "Ti", "Si", "Si", "Ti", "Ti", "Si", "Si", "Ti", "Ti", "Ti", "Ti", "Si", "Si", "Ti", "Ti", "Ti", "Ti", "Si", "Si", "Ti", "Ti", "Si", "Si", "Ti", "Ti", "Ti", "Ti", "Si", "Si", "Ti", "Ti", "Ti", "Ti", "Si", "Si", "Ti", "Ti", "Si", "Si", "Ti", "Ti", "Ti", "Ti", "Si", "Si", "Ti", "Ti", "Ti", "Ti", "Si", "Si", "Ti", "Ti", "Si", "Si", "Ti", "Ti", "Ti", "Ti", "Si", "Si", "Ti", "Ti", "Ti", "Ti", "Si", "Si", "Ti", "Ti", "Si", "Si", "Ti", "Ti", "Ti", "Ti", "Si", "Si", "Ti", "Ti", "Ti", "Ti", "Si", "Si", "Ti", "Ti", "Si", "Si", "Ti", "Ti", "Ti", "Ti", "Ti", "Ti", "Ti", "Ti", "Ti", "Al", "Al", "Al", "Al", "Al", "Al", "Al", "Al", "Al", "Ti", "Ti", "Ti", "Ti", "Ti", "Ti", "Ti", "Ti", "Ti", "Al", "Al", "Al", "Al", "Al", "Al", "Al", "Al", "Al", "Ti", "Ti", "Ti", "Ti", "Ti", "Ti", "Ti", "Ti", "Ti", "Al", "Al", "Al", "Al", "Al", "Al", "Al", "Al", "Al", "Ti", "Ti", "Ti", "Ti", "Ti", "Ti", "Ti", "Ti", "Ti", "Al", "Al", "Al", "Al", "Al", "Al", "Al", "Al", "Al"], "positions_angstrom": [[-6.727, 4.109, 16.524], [2.079, 4.154, 16.519], [-1.717, 4.014, 16.392], [-4.86, 10.767, 16.43], [-6.856, 6.628, 16.311], [2.043, 6.69, 16.218], [-4.206, 6.197, 16.317], [4.748, 6.24, 16.317], [-2.822, 8.837, 15.849], [0.275, 2.042, 15.86], [-10.669, 6.427, 15.783], [-1.608, 6.565, 15.994], [0.245, 8.409, 15.594], [-8.849, 8.312, 15.878], [-4.197, 3.685, 15.621], [-7.452, 10.514, 15.512], [-8.717, 5.202, 14.749], [0.251, 5.249, 14.738], [-2.68, 1.793, 14.804], [-5.785, 8.583, 14.923], [-1.258, 10.03, 14.135], [1.835, 3.257, 14.17], [-5.719, 5.472, 14.224], [3.243, 5.538, 14.191], [-2.718, 4.89, 13.867], [-5.811, 11.615, 13.83], [-0.734, 0.477, 13.87], [-3.847, 7.276, 13.888], [-1.249, 7.55, 13.535], [-10.206, 7.572, 13.525], [1.356, 7.209, 13.446], [-7.631, 7.209, 13.525], [-3.573, 9.614, 12.862], [-0.497, 2.845, 12.871], [-4.908, 2.883, 12.884], [-7.984, 9.648, 12.884], [-3.863, 12.091, 12.249], [-0.8, 5.324, 12.244], [-7.21, 4.952, 12.164], [1.8, 4.931, 12.162], [3.289, 7.612, 11.837], [-5.734, 7.622, 11.854], [-4.62, 5.196, 11.854], [4.387, 5.191, 11.844], [-2.714, 6.952, 11.516], [-11.717, 6.944, 11.506], [-1.312, 9.178, 11.46], [1.748, 2.4, 11.447], [-2.664, 3.892, 10.842], [-5.728, 10.663, 10.842], [0.312, 7.279, 10.842], [-8.702, 7.279, 10.842], [-1.046, 1.991, 10.234], [-4.109, 8.762, 10.234], [-2.729, 11.002, 10.189], [0.335, 4.232, 10.189], [-5.611, 3.558, 9.853], [-8.675, 10.329, 9.853], [-6.757, 5.976, 9.799], [2.257, 5.976, 9.799], [-4.151, 6.239, 9.484], [4.862, 6.239, 9.484], [-4.619, 12.629, 9.426], [-1.555, 5.858, 9.426], [2.596, 8.317, 8.8], [-6.418, 8.317, 8.8], [-1.872, 8.34, 8.846], [1.192, 1.57, 8.846], [-3.726, 3.977, 8.15], [-6.789, 10.748, 8.15], [-4.187, 10.36, 8.166], [-1.124, 3.589, 8.166], [-8.678, 6.296, 7.784], [0.336, 6.296, 7.784], [-1.553, 10.703, 7.892], [1.511, 3.932, 7.892], [-5.612, 5.69, 7.456], [3.402, 5.69, 7.456], [-1.098, 1.095, 7.441], [-4.162, 7.866, 7.441], [0.352, 9.311, 6.953], [-8.661, 9.311, 6.953], [-5.584, 12.683, 6.923], [-2.52, 5.912, 6.923], [1.961, 7.46, 6.247], [-7.053, 7.46, 6.247], [-2.552, 2.793, 6.05], [-5.615, 9.564, 6.05], [-2.42, 9.091, 6.084], [0.644, 2.32, 6.084], [-3.617, 11.328, 5.814], [-0.553, 4.557, 5.814], [-7.057, 4.899, 5.5], [1.957, 4.899, 5.5], [-4.392, 4.437, 5.65], [-7.456, 11.208, 5.65], [8.014, 9.698, 18.675], [3.304, 13.657, 18.435], [5.252, 9.062, 18.511], [0.259, 12.652, 18.624], [2.65, 8.517, 17.892], [-1.548, 17.341, 18.2], [-2.757, 12.29, 17.738], [6.051, 14.172, 18.22], [-4.981, 11.268, 18.811], [-1.823, 14.697, 18.478], [5.712, 11.613, 18.488], [-4.805, 13.975, 18.196], [2.688, 11.094, 18.53], [4.881, 6.432, 18.858], [0.92, 15.245, 18.008], [0.311, 9.945, 18.633], [8.368, 12.487, 18.635], [3.456, 16.398, 18.522], [-2.951, 13.467, 20.686], [4.418, 10.476, 20.793], [-5.58, 12.731, 20.9], [1.752, 9.714, 20.79], [9.78, 11.89, 20.927], [-0.271, 14.224, 20.774], [-0.919, 8.899, 20.846], [7.091, 11.21, 20.85], [2.35, 15.031, 20.767], [-2.606, 16.06, 20.84], [4.759, 13.08, 20.734], [6.735, 8.583, 20.826], [2.063, 12.373, 20.807], [4.02, 7.847, 20.808], [-0.041, 16.851, 20.897], [-0.64, 11.551, 20.882], [7.391, 13.856, 20.755], [-3.247, 10.861, 20.834], [-3.758, 14.915, 23.132], [3.613, 11.906, 23.132], [5.655, 7.392, 23.132], [0.949, 11.153, 23.132], [2.991, 6.639, 23.132], [-1.094, 15.667, 23.132], [-1.715, 10.401, 23.132], [6.277, 12.658, 23.132], [1.57, 16.42, 23.132], [8.63, 10.777, 23.132], [3.924, 14.539, 23.132], [5.966, 10.025, 23.132], [1.26, 13.786, 23.132], [3.302, 9.272, 23.132], [-0.783, 18.3, 23.132], [-1.404, 13.034, 23.132], [0.638, 8.52, 23.132], [-4.069, 12.282, 23.132], [7.658, 9.605, 25.44], [2.952, 13.366, 25.44], [4.994, 8.852, 25.44], [0.288, 12.614, 25.44], [2.33, 8.1, 25.44], [-1.755, 17.128, 25.44], [-2.376, 11.862, 25.44], [5.616, 14.119, 25.44], [-5.04, 11.109, 25.44], [-2.066, 14.495, 25.44], [5.305, 11.486, 25.44], [-4.73, 13.742, 25.44], [2.641, 10.733, 25.44], [4.684, 6.219, 25.44], [0.599, 15.247, 25.44], [-0.023, 9.981, 25.44], [7.969, 12.238, 25.44], [3.263, 16.0, 25.44]]}, "structure_relaxed_by_DFT": {"cell_angstrom": [[5.95, 6.771, 0.0], [-12.077, 6.771, 0.0], [0.0, 0.0, 30.94]], "elements": ["Ti", "Ti", "Ti", "Ti", "Si", "Si", "Ti", "Ti", "Ti", "Ti", "Si", "Si", "Ti", "Ti", "Si", "Si", "Ti", "Ti", "Ti", "Ti", "Si", "Si", "Ti", "Ti", "Ti", "Ti", "Si", "Si", "Ti", "Ti", "Si", "Si", "Ti", "Ti", "Ti", "Ti", "Si", "Si", "Ti", "Ti", "Ti", "Ti", "Si", "Si", "Ti", "Ti", "Si", "Si", "Ti", "Ti", "Ti", "Ti", "Si", "Si", "Ti", "Ti", "Ti", "Ti", "Si", "Si", "Ti", "Ti", "Si", "Si", "Ti", "Ti", "Ti", "Ti", "Si", "Si", "Ti", "Ti", "Ti", "Ti", "Si", "Si", "Ti", "Ti", "Si", "Si", "Ti", "Ti", "Ti", "Ti", "Si", "Si", "Ti", "Ti", "Ti", "Ti", "Si", "Si", "Ti", "Ti", "Si", "Si", "Ti", "Ti", "Ti", "Ti", "Ti", "Ti", "Ti", "Ti", "Ti", "Al", "Al", "Al", "Al", "Al", "Al", "Al", "Al", "Al", "Ti", "Ti", "Ti", "Ti", "Ti", "Ti", "Ti", "Ti", "Ti", "Al", "Al", "Al", "Al", "Al", "Al", "Al", "Al", "Al", "Ti", "Ti", "Ti", "Ti", "Ti", "Ti", "Ti", "Ti", "Ti", "Al", "Al", "Al", "Al", "Al", "Al", "Al", "Al", "Al", "Ti", "Ti", "Ti", "Ti", "Ti", "Ti", "Ti", "Ti", "Ti", "Al", "Al", "Al", "Al", "Al", "Al", "Al", "Al", "Al"], "positions_angstrom": [[-6.762, 4.1, 16.48], [2.214, 4.15, 16.454], [-1.76, 3.955, 16.352], [-4.814, 10.766, 16.404], [-6.865, 6.623, 16.285], [2.014, 6.695, 16.202], [-4.207, 6.196, 16.291], [4.718, 6.293, 16.295], [-2.815, 8.818, 15.808], [0.333, 2.048, 15.868], [-10.675, 6.437, 15.777], [-1.592, 6.532, 16.031], [0.213, 8.412, 15.588], [-8.816, 8.324, 15.831], [-4.21, 3.684, 15.641], [-7.387, 10.536, 15.51], [-8.738, 5.205, 14.718], [0.25, 5.219, 14.738], [-2.716, 1.802, 14.749], [-5.784, 8.577, 14.91], [-1.284, 10.019, 14.108], [1.826, 3.255, 14.133], [-5.723, 5.455, 14.211], [3.257, 5.542, 14.18], [-2.741, 4.874, 13.845], [-5.802, 11.656, 13.804], [-0.725, 0.511, 13.878], [-3.862, 7.27, 13.864], [-1.259, 7.531, 13.543], [-10.195, 7.561, 13.505], [1.344, 7.202, 13.457], [-7.62, 7.217, 13.52], [-3.585, 9.609, 12.841], [-0.492, 2.848, 12.838], [-4.926, 2.872, 12.873], [-7.978, 9.657, 12.894], [-3.87, 12.086, 12.228], [-0.805, 5.319, 12.246], [-7.219, 4.954, 12.158], [1.798, 4.938, 12.155], [3.29, 7.611, 11.846], [-5.72, 7.612, 11.853], [-4.623, 5.184, 11.85], [4.392, 5.19, 11.842], [-2.719, 6.945, 11.507], [-11.722, 6.952, 11.497], [-1.305, 9.175, 11.474], [1.766, 2.405, 11.456], [-2.664, 3.892, 10.842], [-5.728, 10.663, 10.842], [0.312, 7.279, 10.842], [-8.702, 7.279, 10.842], [-1.046, 1.991, 10.234], [-4.109, 8.762, 10.234], [-2.729, 11.002, 10.189], [0.335, 4.232, 10.189], [-5.611, 3.558, 9.853], [-8.675, 10.329, 9.853], [-6.757, 5.976, 9.799], [2.257, 5.976, 9.799], [-4.151, 6.239, 9.484], [4.862, 6.239, 9.484], [-4.619, 12.629, 9.426], [-1.555, 5.858, 9.426], [2.596, 8.317, 8.8], [-6.418, 8.317, 8.8], [-1.872, 8.34, 8.846], [1.192, 1.57, 8.846], [-3.726, 3.977, 8.15], [-6.789, 10.748, 8.15], [-4.187, 10.36, 8.166], [-1.124, 3.589, 8.166], [-8.678, 6.296, 7.784], [0.336, 6.296, 7.784], [-1.553, 10.703, 7.892], [1.511, 3.932, 7.892], [-5.612, 5.69, 7.456], [3.402, 5.69, 7.456], [-1.098, 1.095, 7.441], [-4.162, 7.866, 7.441], [0.352, 9.311, 6.953], [-8.661, 9.311, 6.953], [-5.584, 12.683, 6.923], [-2.52, 5.912, 6.923], [1.961, 7.46, 6.247], [-7.053, 7.46, 6.247], [-2.552, 2.793, 6.05], [-5.615, 9.564, 6.05], [-2.42, 9.091, 6.084], [0.644, 2.32, 6.084], [-3.617, 11.328, 5.814], [-0.553, 4.557, 5.814], [-7.057, 4.899, 5.5], [1.957, 4.899, 5.5], [-4.392, 4.437, 5.65], [-7.456, 11.208, 5.65], [8.031, 9.712, 18.634], [3.305, 13.674, 18.41], [5.248, 9.065, 18.48], [0.296, 12.718, 18.602], [2.632, 8.551, 17.853], [-1.525, 17.348, 18.194], [-2.762, 12.285, 17.71], [6.03, 14.235, 18.239], [-4.981, 11.292, 18.801], [-1.828, 14.698, 18.451], [5.726, 11.624, 18.394], [-4.792, 13.991, 18.2], [2.668, 11.123, 18.484], [4.875, 6.436, 18.832], [0.933, 15.275, 17.982], [0.275, 10.024, 18.629], [8.358, 12.5, 18.602], [3.441, 16.428, 18.498], [-2.969, 13.484, 20.652], [4.418, 10.489, 20.747], [-5.6, 12.744, 20.883], [1.744, 9.733, 20.752], [9.77, 11.905, 20.904], [-0.282, 14.237, 20.752], [-0.909, 8.889, 20.836], [7.085, 11.224, 20.806], [2.348, 15.045, 20.737], [-2.609, 16.07, 20.806], [4.77, 13.075, 20.697], [6.742, 8.595, 20.785], [2.06, 12.382, 20.785], [4.015, 7.858, 20.78], [-0.046, 16.864, 20.88], [-0.638, 11.555, 20.838], [7.384, 13.866, 20.737], [-3.255, 10.867, 20.814], [-3.772, 14.892, 23.092], [3.599, 11.883, 23.092], [5.642, 7.369, 23.092], [0.935, 11.131, 23.092], [2.978, 6.617, 23.092], [-1.108, 15.644, 23.092], [-1.729, 10.378, 23.092], [6.263, 12.635, 23.092], [1.557, 16.397, 23.092], [8.617, 10.754, 23.092], [3.91, 14.516, 23.092], [5.952, 10.002, 23.092], [1.246, 13.764, 23.092], [3.288, 9.25, 23.092], [-0.797, 18.278, 23.092], [-1.418, 13.011, 23.092], [0.624, 8.497, 23.092], [-4.082, 12.259, 23.092], [7.645, 9.582, 25.4], [2.938, 13.344, 25.4], [4.981, 8.83, 25.4], [0.274, 12.591, 25.4], [2.317, 8.077, 25.4], [-1.768, 17.105, 25.4], [-2.39, 11.839, 25.4], [5.602, 14.096, 25.4], [-5.054, 11.087, 25.4], [-2.079, 14.472, 25.4], [5.292, 11.463, 25.4], [-4.743, 13.72, 25.4], [2.627, 10.71, 25.4], [4.67, 6.197, 25.4], [0.585, 15.224, 25.4], [-0.037, 9.958, 25.4], [7.956, 12.215, 25.4], [3.249, 15.977, 25.4]]}, "run_times": ["search of a film's placings with PET-MAD (168 atoms): 118 s on 16 vCPUs (AMD EPYC).", "r²SCAN+rVV10 relaxation of a slab, 5 runs (72 to 168 atoms): 37 to 1,137 s each on 16 vCPUs (AMD EPYC, Intel Xeon)."]}